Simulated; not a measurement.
{"formula": "SrCaFeNbO6", "space_group": "F-43m", "property": "magnetocrystalline anisotropy and orbital moments", "method": {"name": "r²SCAN with spin–orbit coupling, in the projected form, by second variation", "program": "dft", "known_error": "On insulators with first-row d³ or high-spin d⁵ ions in our tests, it missed the measured anisotropy by up to 0.35 meV per magnetic atom. On eight of those in the DFT code, second variation missed by up to 0.13 meV, which was half of that crystal's measured value, and gave the wrong sign for one with a tiny anisotropy. r²SCAN has no unique form for spins that can tilt. On 60 random magnets with small cells, in the DFT code but with older PAW data and coarser k-meshes, the spin–orbit part in its multicollinear form, which we trust less, differed from the projected form's by a median of 21%, and had the other sign for 6. In the projected form, second variation came within 10% of self-consistent runs for 56 of the 58 of those that had both."}, "notes": ["In the calculated order, spins are opposed in half of the Fe–Fe pairs at 5.59 Å and in all at 7.91 Å. The real crystal's pattern can be another.", "The anisotropy is for 0 K, and includes the dipolar energy. We haven't tested the orbital moments against measurements.", "The remaining notes are on the crystal's structure and ground state.", "In our tests on oxides, the gap in r²SCAN with a U missed measured ones by 0.5 eV on average, and was about as often too wide as too narrow.", "r²SCAN+U can choose the wrong magnetic order, or give one to a crystal that really has none."], "caution": "Some of these results are doubtful; see the notes after them.", "structure": {"cell": {"a": 7.909}, "sites": [["Sr", "4a", 0, 0, 0], ["Ca", "4b", 0.5, 0.5, 0.5], ["Fe", "4c", 0.25, 0.25, 0.25], ["Nb", "4d", 0.75, 0.75, 0.75], ["O", "24g", 0.5013, 0.25, 0.25]], "relaxed_in": "r²SCAN+U (U = 2.5 eV on Fe)", "starting_structure": "a calculated one from the Materials Project"}, "values": {"anisotropy_constant_MJ_per_m3": -0.065, "anisotropy_energy_meV_per_magnetic_atom": -0.05, "easy_plane_at_right_angles_to": "[1 −1 1]", "direction_is_clear_of_the_known_error": false, "orbital_moments_μB": {"spins along [1 −1 1]": {"Fe": 0.014}, "spins along [110]": {"Fe": 0.014}}}, "ground_state": {"method": "r²SCAN+U", "program": "dft", "energy_above_hull_meV_per_atom": 59, "magnetic_order": "antiferromagnetic"}, "notes_on_the_results": {"notes": ["Spin–orbit coupling is added to the collinear state by second variation. In r²SCAN the spin moments within atomic spheres are Fe ±3.92, O ±0.10 μB. This calculation leaves out the U, so its moments and gap differ from the ground state's. Without spin–orbit coupling, and on a rough k-mesh, the gap is about 1.7 eV.", "The spins come out lying in the plane at right angles to [1 −1 1]. Along [1 −1 1] they cost 0.050 meV per magnetic atom more, so K = −0.065 MJ/m³. K is less than semilocal functionals usually miss by in an insulator, so which direction is easier isn't settled. The order has less symmetry than the crystal, and this is for the domain whose spins are reversed by the shortest step along [101] and kept by that along [011].", "In meV per magnetic atom, the energy along [110] less that along [1 −1 1] is made of +0.003 from spin–orbit coupling in second variation and −0.053 from the dipolar fields between the atoms (without a sample's shape). Half the change in each element's spin–orbit energy is Sr +0.000, Ca +0.000, Fe +0.003, Nb +0.000, O +0.000. That splits what two elements cause together equally between them, and would add up to the first part if second order were exact.", "Orbital moments are means over a site's atoms, projected on orthogonalised (Löwdin) atomic orbitals, in second variation, and positive where parallel to the atom's spin.", "The dipolar part is summed over the spin density of the run without spin–orbit coupling. It leaves out each atom's field on itself, taking an atom to be all the points that lie nearest to it.", "In its projected form, r²SCAN sees the spin density only along the direction that is being tested, so a tilt of the spins away from that direction has no exchange field.", "The finest k-mesh has 256 points, with a smearing of 0.05 eV. The directions are compared by their free energies at that smearing. The PAW data and the cutoff, of 594 eV, are the defaults of the DFT code."]}, "run_times": {"this_property": ["r²SCAN single point (20 atoms, 32 k-points, spin-polarised): 17 s on 4 vCPUs (Intel Xeon).", "NumPy and SciPy, dipolar sum over the spin density: 17 s on 4 vCPUs (Intel Xeon).", "r²SCAN single point with force-theorem magnetic anisotropy, continued from the converged state, 2 runs (20 atoms, 32 k-points, spin-polarised): 42 s and 2.1 min (256-point k-mesh for the non-self-consistent bands) on 4 vCPUs (Intel Xeon).", "Together these used 13 vCPU-minutes."]}}